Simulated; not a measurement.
{"formula": "Zr2Sb", "space_group": "P-62m", "property": "orbital make-up of the electronic states", "method": {"name": "r²SCAN, with Löwdin's projections of the states", "program": "our DFT code", "known_error": "In our tests on 61 crystals, our DFT code and VASP agreed within 0.05 eV on a centre and 1 point on a share nine times in ten, but another choice of orbitals often changes a share by 10 to 60% of itself, and typically moves a centre by 0.1 eV, or by 0.3 for an early metal's d and 0.7 for a metal's p."}, "notes": ["Our DFT code projects the states on free atoms' orbitals, made orthogonal by Löwdin's method, and our own script averages over energy, so counts and shares are approximate.", "A shell's centre is the mean energy of the middle 80% of its filled states, over all its element's atoms, and its marks are the means around their 10% and 90% points. Its count includes its share of the bonds, so a formally empty shell has one too.", "Energies are from the Fermi level, and states are counted down to −17 eV. A shell may have gaps between its marks, so its centre is a mean and needn't be a level. Weight in a distant band can pull a mark far out, and the centre too.", "Densities of states are of both spins, and are converged to about 5%, except beside narrow peaks and in dips. Those at the Fermi level are averaged over about 0.1 eV, so beside a steep edge they take in its tail.", "The rest of the states lies in shells that aren't named, such as most elements' outer s, or in no orbital, as between the atoms. Most metals' empty p shells aren't projected on, so their neighbours' counts and shares take in part of that weight.", "These states are calculated without spin–orbit coupling, which would split Sb 5p."], "caution": "The crystal's structure or ground state is in some doubt; see the notes after the results.", "structure": {"cell": {"a": 7.689, "c": 4.013}, "sites": [["Zr", "3f", 0.4065, 0, 0], ["Zr", "3g", 0.7428, 0, 0.5], ["Sb", "1a", 0, 0, 0], ["Sb", "2d", "1/3", "2/3", 0.5]], "relaxed_in": "r²SCAN", "starting_structure": "a calculated one from the Alexandria database"}, "values": {"filled_shells": {"Zr 4d": {"electrons_per_atom": 3.2, "centre_eV": -2.09, "lower_mark_eV": -5.5, "upper_mark_eV": -0.6}, "Sb 5s": {"electrons_per_atom": 1.4, "centre_eV": -10.65, "lower_mark_eV": -11.2, "upper_mark_eV": -9.4}, "Sb 5p": {"electrons_per_atom": 3.6, "centre_eV": -4.07, "lower_mark_eV": -5.4, "upper_mark_eV": -2.6}}, "states_at_the_fermi_level_per_eV_per_atom": 1.01, "mean_states_per_eV_per_atom_in_ranges_from_the_fermi_level": {"−1.5 to 0 eV": 0.73, "−0.3 to 0 eV": 0.42, "0 to 0.3 eV": 1.59, "0 to 1.5 eV": 0.85}, "shares_at_the_fermi_level_percent": {"Zr 4d": 88, "Sb 5p": 4, "the rest": 7}, "states_at_the_fermi_level_per_eV_per_atom_of_its_element": {"Zr 4d": 1.34, "Sb 5s": 0.01, "Sb 5p": 0.13}}, "ground_state": {"method": "r²SCAN", "program": "our DFT code", "energy_above_hull_meV_per_atom": 45, "magnetic_order": "none"}, "notes_on_the_results": {"notes": ["Within 1.5 eV of the Fermi level the density of states, per eV and atom and averaged over about 0.1 eV, is highest (1.78) at the lower end of that range. Within 1.5 eV of the Fermi level it is lowest (0.28) at −0.60 eV.", "The remaining notes are on the crystal's structure and ground state.", "The crystal lies 45 meV per atom above another structure of this formula, one from the Materials Project in space group I4/mmm."]}, "run_times": {"this_property": ["Our DFT code, r²SCAN single point with density of states (9 atoms, 324 k-points, 1,600-point k-mesh for the density of states): 27 s on 16 vCPUs (Intel Xeon)."]}}